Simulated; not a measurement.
{"property": "adsorption energy", "adsorbate": "Cl", "adsorbate_name": "chlorine atom", "adsorbate_formula": "Cl", "surface": "bare β-Ga₂O₃(010)", "series": ["Adsorption of single atoms on bare β-Ga₂O₃(010), changing the element", "Adsorption of Cl on bare oxides, changing the oxide", "Adsorption of Cl on β-Ga₂O₃(010), changing how the surface is ended"], "definition": "The energy of the slab with one adsorbate, less those of the relaxed clean slab and the free adsorbate, so that a negative one means binding. It has no zero-point, thermal or spin–orbit term.", "method": "Plane-wave PAW DFT, with a dipole correction and Gaussian smearing of 0.01 eV, extrapolated to none. r²SCAN+rVV10 relaxed the slabs at a cutoff of 570 eV with the Γ point. rev-vdW-DF2, RPBE-D3 and HSE06-D3 are self-consistent single points on those structures, at 510 eV. D3 is the dftd3 library's, with zero damping for RPBE and Becke–Johnson damping for HSE06. The free adsorbate is in a box, at Γ. The DFT code's cutoffs are the middle of a smooth edge, and its single points have its search for lower electronic states. Its runs with the adsorbate are spin-polarised, with the total moment held. This state may have a partly filled band, so it and the clean slab also had single points with a Γ-centred 3×3 mesh. Those raise its energy in r²SCAN+rVV10 by 0.08 eV (3% of the first value), and give the values here. The structures were relaxed on the first mesh, from which the levels, moments and other properties come too.", "slab": "The slab was cut from the bulk crystal, with 6 planes, of which the lowest 2 are held. Its back is bare and relaxed. Its cell has 48 Ga and 72 O, and one adsorbate on one side, which is 0.73 per nm².", "search": "The learned potential PET-MAD with D3 proposed poses from 64 starts and 8 further moves. DFT took a few steps in 3 trials, and went on to relax 1. The search didn't look for reactions with the surface or for sites beneath it, which may lie lower. Starts were put in contact, so a barrier may lie between the gas and a structure here.", "known_errors": "Against 25 measured energies of small molecules on bare MgO, TiO₂ and ZnO, r²SCAN+rVV10 passed our check. It missed them by 0.12 eV on average (20% of their mean), always binding too strongly, and changes between like cases by 0.08 eV (23%). The other methods' errors in the energies were 9% in rev-vdW-DF2, 17% in RPBE-D3, 24% in HSE06-D3 and 19% in ωB97M-V. None of those adsorbates had Cl, so this case counts as unchecked. In 76 adsorptions of molecules on silicon and, less often, its oxide and nitride, mostly weak ones, the mean differences from our values corrected to CCSD(T) were 8% (0.05 eV) for r²SCAN+rVV10, 10% for rev-vdW-DF2, 12% for ωB97M-V, 15% for RPBE-D3 and 17% for HSE06-D3. In 70 random cases, two searches that were at least as thorough as this one differed by over 0.05 eV in five (by up to 1.2 eV, or about 50%), and in a sixth only one of them found a minimum with the molecule whole. So a lower structure is missed in a few per cent or more. In 25 cases, 1.3 to 2 times the area moved the energy by 0.02 eV on average (1%), and 0.19 at most. In 27 cases on nine crystalline faces, a slab half as thick again moved it by 0.01 eV on average (1%) and 0.08 at most, but on rutile TiO₂(110) the thickness moved it by up to 0.3 eV (12%).", "notes": ["The energies here count from a higher, metastable form."], "doubts": ["Some of these results are doubtful; see the notes after them."], "adsorption_energy_eV": {"r²SCAN+rVV10": -2.77, "rev-vdW-DF2": -2.73, "RPBE-D3": -2.56, "HSE06-D3": null}, "why_null": {"HSE06-D3": "It was run only on the first mesh, which is too coarse for this state."}, "the_same_from_half_of_Cl2_eV": {"r²SCAN+rVV10": -1.46, "rev-vdW-DF2": -1.31, "RPBE-D3": -1.27, "HSE06-D3": null}, "energy_from_the_free_adsorbate_on_the_first_mesh_which_is_too_coarse_eV": {"r²SCAN+rVV10": -2.85, "rev-vdW-DF2": -2.81, "RPBE-D3": -2.64, "HSE06-D3": -2.26}, "in_r²SCAN+rVV10": {"geometry": {"about": "A bond here is a distance within 0.4 Å of the sum of two covalent radii, or 0.3 Å with H.", "binding": "It is bonded to 2 Ga of the surface.", "bonds_to_the_surface": {"adsorbate Cl to surface Ga (which had bonds to 3 O)": {"ang": [2.34, 2.34], "bond_index_ICOBI": [0.58, 0.58]}}, "height_of_its_lowest_Cl_over_the_outermost_O_ang": 1.59, "largest_move_in_the_slab_but_for_H_ang": {"Ga": 0.51}, "shortest_distance_to_its_periodic_images_ang": 11.59}, "parts_of_the_energy_on_the_first_mesh_eV": {"straining_the_slab": 1.63, "joining_the_two_in_those_shapes": -4.48}, "rVV10's_term_within_the_whole_eV": -0.12, "bader_charges_e": {"net_on_the_adsorbate's_atoms": -0.57, "at_its_closest_bonds_before_and_after": {"surface Ga (which had bonds to 3 O)": [1.85, 1.88]}}, "shift_of_the_vacuum_level_on_adsorption_eV": 0.2, "moments_muB": {"free_adsorbate": 1.0, "clean_slab": 0.0, "slab_with_the_adsorbate": 1.0, "of_which_on_the_adsorbate_by_hirshfeld": 0.0, "largest_on_an_atom_of_the_slab": {"O": 0.19}}, "vibrations": {"about": "Harmonic and unscaled. The slab is fixed but for atoms bonded to the adsorbate (unless 6.5 or more times as heavy as their partner), so some modes are partly the slab's. The zero-point change is with all of it fixed. The adsorbed list has only modes with over 12% of their kinetic energy on the adsorbate. Modes against the surface are rough, and those under 100 cm⁻¹ aren't listed.", "adsorbed_per_cm": [301], "change_of_zero_point_energy_on_adsorption_eV": 0.04}, "structure": {"about": "In Å, from the slab's nearest atom, with z along the outward normal.", "cell_ang": [[11.595, 0.0, 0.0], [-2.913, 11.854, 0.0], [0.0, 0.0, 25.0]], "adsorbate": ["Cl 1.27 1.11 1.61"], "nearest_atoms_of_the_slab": ["Ga 0.00 0.00 0.00", "Ga 2.54 2.23 0.00", "O 1.37 -1.22 -0.13", "O 1.17 3.45 -0.13", "O 2.60 1.12 -1.50", "O -0.06 1.11 -1.50", "O -1.62 -0.69 0.15", "O 4.16 2.93 0.15", "O 4.06 -0.93 0.01", "O -1.51 3.16 0.01"]}}, "orbital_levels_from_the_vacuum_eV": {"about": "A thin slab's edges differ from a thick crystal's, and may be those of either face. An empty level within 1.2 eV of the vacuum is left out.", "r²SCAN+rVV10": {"clean_slab_over_the_whole_zone": {"highest_filled": -6.41, "lowest_empty": -4.49}, "free_adsorbate": {"highest_filled": -8.41, "lowest_empty": -7.13}, "with_the_adsorbate_on_the_mesh": {"highest_filled": -6.73, "lowest_empty": -6.72, "shares_of_those_on_the_adsorbate": [0.0, 0.0]}}, "HSE06": {"clean_slab_over_the_whole_zone": {"highest_filled": -7.19, "lowest_empty": -4.08}, "free_adsorbate": {"highest_filled": -9.18, "lowest_empty": -6.64}, "with_the_adsorbate_on_the_mesh": {"highest_filled": -6.8, "lowest_empty": -6.77, "shares_of_those_on_the_adsorbate": [0.0, 0.0]}}}, "notes_on_the_results": {"doubts": ["In HSE06, the DFT code gave the warning gap_may_close for the slab with the adsorbate.", "With the adsorbate the slab has little or no gap in r²SCAN+rVV10, so the energy may depend more than usual on the cell, the mesh and the functional."]}, "runs_below": "They are those on the slab with its adsorbate, and any that ran out of memory. The references' had like inputs, and are left out with their warnings. The first steps were stopped after six on purpose, which the DFT code can call a failure.", "run_times": ["search for poses with the learned potential PET-MAD-S 1.6.0 and D3 (121 atoms): 735 s on 16 vCPUs (AMD EPYC).", "r²SCAN+rVV10 first steps from several poses in the DFT code (121 atoms): 618 s on 8 vCPUs (AMD EPYC).", "r²SCAN+rVV10 forces at displaced structures, for vibrations, in the DFT code (121 atoms): 942 s on 8 vCPUs (AMD EPYC).", "r²SCAN+rVV10 single point (121 atoms): 277 s on 8 vCPUs (AMD EPYC).", "rev-vdW-DF2 and RPBE single points (121 atoms): 249 s on 8 vCPUs (AMD EPYC).", "HSE06 single point (121 atoms): 44 s on one H200.", "r²SCAN+rVV10 single point (121 atoms): 244 s on 32 vCPUs (AMD EPYC).", "rev-vdW-DF2 single point (121 atoms): 143 s on 32 vCPUs (AMD EPYC).", "RPBE single point (121 atoms): 161 s on 32 vCPUs (AMD EPYC)."]}